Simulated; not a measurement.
{"material": "amorphous Al₆₆Si₃₄ oxynitride with 42% N", "family": "silicate glasses and oxynitrides", "design": {"base": "Al", "second": "Si", "second_percent": 34, "third": null, "third_percent": 0, "fourth": null, "fourth_percent": 0, "nitrogen": 42}, "nominal_atomic_percent": {"Al": 27.73, "N": 24.35, "O": 33.63, "Si": 14.28}, "method": "One cell of this glass, which learned potentials quenched from the melt and DFT then relaxed. One cell's values scatter about the glass's. Springs kept the hot anions from pairing. So fast a quench leaves more disorder than a real glass has, and the composition may really crystallise or unmix. VASP then calculated the cells in r²SCAN+rVV10 at one k-point, without spin. A cell counts as relaxed if no force is over 0.15 eV/Å. A learned potential proposes how the ions follow a strain or a field, and directions in which it slides are pinned. That can leave one cell's modulus a fifth too high. The moduli are Voigt's averages, an upper bound. Neighbours are counted within 1.32 times the cation's usual distance to its three nearest anions, and their means are over the cations. The mean bond length averages each kind of bond's median. The formation energy is from the elements' crystals and molecules, whose runs had their own cutoff and k-meshes, with no correction. The electrons' responses are plain r²SCAN's. The spectrum is of independent electrons on a finer mesh, with the empty bands raised by HSE06's shift. Tauc's line is fitted where α is 30,000 to 200,000 per cm, and no gap is given where it ends well below the cells' lowest transitions. The index is at 633 nm, from ε∞ in a finite field, with that spectrum's dispersion.", "check_against_measurements": {"summary": "Against measurements on dense films and bulk glasses of oxides and oxynitrides, this method's mean error, and its root-mean-square error in a change, were: density 1% low and 5% (45 cases); Young's modulus 18% low and 21% (29 cases); index 1% high and 3% (34 cases); dielectric constant κ 3% low and 37% (76 cases); Tauc gap 13% low and 23% (31 cases, and 1 with no value). Over amorphous materials of all sorts, they were 1% high and 2% for 50 bond lengths, and 1% high and 13% for 53 coordination numbers. No formation energy or thermal conductivity was compared.", "properties": {"density": {"bar": "met", "least_change_taken_as_resolved": "12%"}, "Young's modulus": {"bar": "missed, with an error in a change of 21% (23% among films), against a bar of 11% and 64% for predicting no change", "least_change_taken_as_resolved": "26%"}, "refractive index": {"bar": "missed, with an error in a change of 4.1% among films, against a bar of 3.5% and 19% for predicting no change", "least_change_taken_as_resolved": "7%"}, "dielectric constant κ": {"bar": "missed, with an error in a change of 37% (45% among films), against a bar of 15% and 90% for predicting no change", "least_change_taken_as_resolved": "57%"}, "Tauc gap": {"bar": "missed, with an error in a change of 23%, against a bar of 9% and 39% for predicting no change", "least_change_taken_as_resolved": "26%"}, "mean bond length": {"bar": "missed, with an error in a change of 2.7% among films, against a bar of 2% and 22% for predicting no change", "least_change_taken_as_resolved": "4%"}, "mean coordination number": {"bar": "missed, with an error in a change of 13% (15% among films), against a bar of 10% and 69% for predicting no change", "least_change_taken_as_resolved": "17%"}}}, "atoms_in_the_cell": {"Al": 27, "N": 25, "O": 33, "Si": 15}, "density_g_per_cm3": 3.042, "youngs_modulus_gpa": 180.001, "mean_coordination": 4.262, "mean_bond_length_angstrom": 1.805, "formation_energy_ev_per_atom": -2.224, "static_dielectric_constant": 8.726, "refractive_index": 1.83, "tauc_gap_ev": 4.841, "bulk_modulus_gpa": 124.936, "shear_modulus_gpa": 71.436, "electronic_dielectric_constant": 3.274, "hse06_gap_between_levels_at_gamma_ev": 4.477, "failures": [], "structure_from_the_learned_potential": {"cubic_cell_side_angstrom": 10.343, "positions_angstrom": {"Al": [[9.978, 1.609, 4.945], [4.317, 6.45, 8.82], [8.861, 0.852, 2.015], [6.431, 8.637, 7.334], [7.174, 2.451, 5.971], [2.251, 10.22, 2.151], [2.671, 2.881, 6.583], [2.993, 1.717, 9.489], [6.813, 9.137, 0.277], [4.682, 0.7, 6.919], [0.672, 8.784, 5.145], [6.237, 1.795, 9.218], [3.161, 5.528, 6.143], [8.238, 9.817, 5.297], [8.675, 9.678, 8.184], [5.768, 3.919, 7.445], [0.593, 1.7, 7.871], [1.713, 6.766, 3.358], [4.58, 3.161, 4.848], [9.214, 6.292, 3.513], [3.218, 9.48, 9.574], [6.233, 3.117, 2.669], [9.075, 6.979, 6.716], [9.74, 7.127, 9.852], [7.29, 4.899, 4.876], [3.588, 8.208, 5.881], [8.911, 4.492, 7.767]], "N": [[3.132, 6.945, 7.354], [3.687, 7.815, 10.324], [4.636, 2.585, 10.127], [8.312, 9.426, 1.982], [1.185, 1.608, 6.05], [3.224, 6.694, 4.618], [6.348, 3.188, 4.494], [6.023, 1.894, 7.395], [8.159, 8.676, 6.72], [5.803, 4.93, 9.008], [3.305, 0.432, 0.681], [4.23, 4.105, 6.495], [8.355, 4.678, 3.2], [9.591, 8.957, 9.541], [3.505, 5.211, 10.024], [3.755, 1.599, 5.598], [1.133, 6.658, 9.377], [0.583, 9.783, 1.434], [5.66, 9.012, 1.793], [8.544, 6.218, 8.562], [2.346, 9.389, 5.425], [6.772, 7.088, 0.209], [5.978, 4.548, 1.427], [7.462, 4.164, 6.693], [0.143, 7.858, 3.549]], "O": [[9.73, 3.347, 5.284], [0.531, 5.473, 4.062], [7.325, 7.065, 2.759], [6.942, 9.508, 8.833], [8.457, 6.389, 5.149], [9.636, 7.111, 1.285], [1.954, 9.054, 8.476], [2.997, 8.624, 2.537], [3.966, 4.305, 3.603], [10.101, 5.358, 6.761], [0.446, 7.771, 6.726], [6.921, 9.267, 4.316], [5.015, 1.85, 2.443], [9.313, 1.163, 0.261], [7.573, 2.853, 9.594], [5.827, 5.942, 4.648], [4.794, 6.634, 2.308], [9.909, 10.079, 4.776], [5.002, 9.264, 6.504], [9.81, 1.997, 3.08], [9.407, 0.833, 7.843], [5.886, 7.139, 8.025], [8.212, 1.221, 5.396], [7.7, 2.252, 2.065], [2.209, 2.673, 8.245], [1.85, 4.341, 5.892], [9.907, 3.233, 8.664], [1.183, 0.917, 9.475], [9.586, 3.635, 0.941], [6.151, 0.614, 0.241], [2.086, 0.916, 3.514], [3.906, 0.429, 8.509], [1.974, 6.247, 1.729]], "Si": [[0.109, 10.238, 10.197], [4.906, 4.296, 0.043], [2.351, 0.708, 5.105], [6.435, 6.186, 1.62], [1.608, 7.568, 7.992], [4.24, 8.121, 1.631], [6.907, 6.259, 9.076], [0.322, 4.605, 5.422], [9.096, 2.737, 10.015], [4.478, 5.824, 3.806], [9.903, 8.543, 2.053], [6.961, 8.725, 2.835], [4.786, 1.264, 0.991], [2.387, 6.361, 0.193], [8.95, 3.352, 2.447]]}}, "structure_relaxed_by_dft": {"cubic_cell_side_angstrom": 10.344, "positions_angstrom": {"Al": [[9.976, 1.614, 4.95], [4.319, 6.417, 8.809], [8.876, 0.849, 2.018], [6.427, 8.633, 7.334], [7.179, 2.464, 5.976], [2.252, 10.214, 2.152], [2.672, 2.884, 6.576], [2.986, 1.708, 9.493], [6.806, 9.133, 0.28], [4.68, 0.704, 6.922], [0.666, 8.793, 5.147], [6.231, 1.796, 9.221], [3.154, 5.525, 6.142], [8.233, 9.829, 5.296], [8.675, 9.677, 8.189], [5.766, 3.925, 7.445], [0.607, 1.706, 7.87], [1.713, 6.772, 3.348], [4.588, 3.164, 4.848], [9.212, 6.305, 3.497], [3.223, 9.474, 9.578], [6.243, 3.114, 2.664], [9.073, 6.98, 6.712], [9.741, 7.127, 9.854], [7.297, 4.904, 4.873], [3.585, 8.214, 5.878], [8.914, 4.496, 7.765]], "N": [[3.135, 6.947, 7.348], [3.683, 7.802, 10.329], [4.638, 2.577, 10.131], [8.312, 9.428, 1.989], [1.186, 1.607, 6.05], [3.22, 6.703, 4.62], [6.36, 3.191, 4.489], [6.02, 1.907, 7.399], [8.16, 8.675, 6.717], [5.791, 4.938, 9.011], [3.308, 0.423, 0.682], [4.228, 4.109, 6.494], [8.346, 4.697, 3.172], [9.594, 8.951, 9.543], [3.496, 5.198, 10.026], [3.76, 1.605, 5.593], [1.129, 6.645, 9.369], [0.58, 9.791, 1.436], [5.648, 9.015, 1.798], [8.546, 6.222, 8.568], [2.343, 9.395, 5.421], [6.768, 7.084, 0.225], [5.969, 4.545, 1.432], [7.461, 4.179, 6.695], [0.141, 7.865, 3.548]], "O": [[9.727, 3.351, 5.279], [0.534, 5.481, 4.057], [7.333, 7.082, 2.774], [6.946, 9.488, 8.837], [8.467, 6.388, 5.141], [9.633, 7.11, 1.29], [1.948, 9.048, 8.494], [2.984, 8.611, 2.534], [3.954, 4.306, 3.616], [10.102, 5.366, 6.76], [0.449, 7.772, 6.721], [6.91, 9.287, 4.321], [5.027, 1.849, 2.44], [9.323, 1.161, 0.261], [7.572, 2.849, 9.599], [5.831, 5.945, 4.645], [4.799, 6.637, 2.32], [9.907, 10.088, 4.769], [4.997, 9.266, 6.507], [9.823, 2.004, 3.083], [9.427, 0.826, 7.866], [5.885, 7.139, 8.037], [8.217, 1.228, 5.42], [7.714, 2.254, 2.068], [2.219, 2.669, 8.241], [1.845, 4.341, 5.888], [9.908, 3.234, 8.658], [1.196, 0.925, 9.485], [9.595, 3.632, 0.932], [6.154, 0.605, 0.238], [2.095, 0.921, 3.507], [3.912, 0.42, 8.513], [1.972, 6.241, 1.726]], "Si": [[0.116, 10.234, 10.189], [4.898, 4.292, 0.051], [2.354, 0.715, 5.1], [6.453, 6.175, 1.638], [1.61, 7.562, 7.992], [4.236, 8.114, 1.626], [6.91, 6.259, 9.092], [0.318, 4.612, 5.417], [9.099, 2.73, 10.01], [4.471, 5.828, 3.814], [9.902, 8.549, 2.056], [6.951, 8.739, 2.84], [4.786, 1.251, 0.995], [2.378, 6.347, 0.185], [8.964, 3.36, 2.445]]}}, "run_times": ["melt and quench on the learned potential PET-MAD-S 1.6 (with VASP's single points, to correct its pressure), 6 runs (100 atoms): 5,407 to 8,037 s each on 4 vCPUs (AMD EPYC).", "r²SCAN+rVV10 relaxation in VASP, 6 runs (100 atoms): 181 to 380 s each on 16 vCPUs (AMD EPYC, Intel Xeon).", "r²SCAN response to a field in VASP, 4 runs (100 atoms): 422 to 983 s each on 16 vCPUs (AMD EPYC, Intel Xeon).", "r²SCAN+rVV10 force constants in VASP, 4 runs (100 atoms): 369 to 689 s each on 16 vCPUs (AMD EPYC, Intel Xeon).", "r²SCAN+rVV10 elastic constants in VASP, 6 runs (100 atoms): 587 to 1,002 s each on 16 vCPUs (AMD EPYC, Intel Xeon).", "HSE06 levels in VASP, 4 runs (100 atoms): 99 to 146 s each on 16 vCPUs (AMD EPYC, Intel Xeon).", "r²SCAN optical spectrum in VASP, 4 runs (100 atoms): 317 to 472 s each on 16 vCPUs (AMD EPYC, Intel Xeon)."]}